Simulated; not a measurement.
{"formula": "MgPt6Sb", "space_group": "Fm-3m", "property": "relaxed structure and formation energy", "method": {"name": "r²SCAN", "program": "our DFT code", "known_error": "On alloys and other crystals with few anions or none in our tests, it missed measured formation enthalpies by 0.05 eV per atom and volumes by 1.5% on average. Its competing phases and elements may have used one too. Put on one zero, their energies agreed within 0.13 meV per atom in nine of ten, but about one magnetic run in fifty ended in another state."}, "notes": ["A learned potential took the relaxation's first steps, and DFT finished it. No distortion of lower symmetry was looked for, except any that an order of spins or orbitals brings, so the crystal may be unstable against one.", "The values with spin–orbit coupling rest on a further run, with no atom moved. All the others leave it out. In our tests on six compounds, our DFT code and VASP differed by 0.01 eV per atom on average in the coupling's effect on the formation energy.", "The hull is built from a list of measured and predicted phases of these elements, in the same method. Most of those were relaxed by a learned potential and then loosely by DFT, which in a few left the potential's cell as it was.", "In our tests the cohesive energies of 22 transition metals missed by 0.4 eV per atom on average, and a compound carries its elements' errors in proportion.", "The states at the Fermi level are averaged over about 0.1 eV.", "The formation energy is relative to hcp Mg, fcc Pt and rhombohedral Sb."], "values": {"formation_energy_eV_per_atom": -0.429, "energy_above_hull_meV_per_atom": 42, "cohesive_energy_eV_per_atom": 5.22, "band_gap_eV": 0.0, "states_at_fermi_level_per_eV_per_atom": 0.62, "unenhanced_sommerfeld_coefficient_mJ_per_K2_per_mol_of_atoms": 1.47, "density_g_per_cm3": 17.25, "volume_Å3_per_atom": 15.84, "magnetic_order": "none", "formation_energy_with_spin_orbit_eV_per_atom": -0.394, "band_gap_with_spin_orbit_eV": 0.0, "states_at_fermi_level_with_spin_orbit_per_eV_per_atom": 0.54, "dimensions_of_bonding": 3, "is_polar": false, "nearest_neighbours_Å": {"Mg–Pt": 2.82, "Pt–Sb": 2.82}, "neighbours": {"Mg": "12 Pt at 2.82 Å [cuboctahedron]", "Pt": "2 Mg at 2.82 Å, 8 Pt at 2.82 Å and 2 Sb at 2.82 Å [cuboctahedron]", "Sb": "12 Pt at 2.82 Å [cuboctahedron]"}, "shortest_distances_of_other_pairs_Å": {"Mg–Sb": 3.99}, "lowest_mixture_of_other_formulas": [{"formula": "MgPt5Sb", "space_group": "P4/mmm", "share_of_atoms": 0.681, "formation_energy_eV_per_atom": -0.535, "structure_is_by_analogy": true}, {"formula": "MgPt7", "space_group": "Fm-3m", "share_of_atoms": 0.222, "formation_energy_eV_per_atom": -0.348, "structure_is_from": "the Materials Project"}, {"formula": "Pt5Sb2", "space_group": "Cmcm", "share_of_atoms": 0.097, "formation_energy_eV_per_atom": -0.302, "structure_is_by_analogy": true}], "energy_above_that_mixture_meV_per_atom": 42}, "structure": {"cell": {"a": 7.973}, "sites": [["Mg", "4a", 0, 0, 0], ["Pt", "24d", 0, 0.25, 0.25], ["Sb", "4b", 0.5, 0.5, 0.5]], "relaxed_in": "r²SCAN", "before_relaxation": {"source": "a calculated one, made by putting other elements into a structure from the Materials Project or the Crystallography Open Database and relaxing it with the learned potential PET-OMat", "space_group": "Fm-3m", "cell": {"a": 8.029}, "sites": [["Mg", "4a", 0, 0, 0], ["Pt", "24d", 0, 0.25, 0.25], ["Sb", "4b", 0.5, 0.5, 0.5]]}}, "notes_on_the_results": {"notes": ["Another structure of this formula, one from Alexandria in space group P4/mmm, lies 14 meV per atom below the crystal. That structure has a formation energy of −0.442 eV per atom and 15.8 Å³ per atom, and is listed with 8 atoms in its primitive cell. On its own mesh of k-points, that structure's gap is zero in r²SCAN.", "No lower state came from starting with parallel or opposed spins."]}, "run_times": {"relaxation_and_ground_state": ["The learned potential PET-MAD, first guess at the structure, which DFT may not use (8 atoms): 13 s on 4 vCPUs (AMD EPYC).", "Our DFT code, r²SCAN single point, 9 runs (8 atoms): from 6 s (4×4×4 k-mesh, spin-polarised) to 13 s (7×7×7 k-mesh, spin-polarised, light settings) on 4 vCPUs (AMD EPYC), summing to 81 s.", "Our DFT code, r²SCAN single point, 3 runs (16 atoms, 216 k-points, spin-polarised, light settings): 13 to 20 s each on 16 vCPUs (AMD EPYC), summing to 51 s.", "Our DFT code, r²SCAN relaxation (8 atoms, 7×7×7 k-mesh, 4 steps): 10 s on 4 vCPUs (AMD EPYC).", "Our DFT code, r²SCAN single point with band energies (8 atoms, 7×7×7 k-mesh, bands at 72 k-points): 12 s on 4 vCPUs (AMD EPYC).", "Our DFT code, r²SCAN single point with density of states (8 atoms, 5×5×5 k-mesh, 10×10×10 k-mesh for the density of states): 9 s on 4 vCPUs (AMD EPYC).", "Our DFT code, r²SCAN+SOC single point with density of states (8 atoms, 5×5×5 k-mesh, 10×10×10 k-mesh for the density of states): 8 s on 16 vCPUs (AMD EPYC).", "Together these used 24 vCPU-minutes."]}}